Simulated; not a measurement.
{"formula": "Sr2RhAgN", "space_group": "P4/mmm", "property": "orbital make-up of the electronic states", "method": {"name": "r²SCAN, with Löwdin's projections of the states", "program": "our DFT code", "known_error": "In our tests on 61 crystals, our DFT code and VASP agreed within 0.05 eV on a centre and 1 point on a share nine times in ten, but another choice of orbitals often changes a share by 10 to 60% of itself, and typically moves a centre by 0.1 eV, or by 0.3 for an early metal's d and 0.7 for a metal's p."}, "notes": ["Our DFT code projects the states on free atoms' orbitals, made orthogonal by Löwdin's method, and our own script averages over energy, so counts and shares are approximate.", "A shell's centre is the mean energy of the middle 80% of its filled states, over all its element's atoms, and its marks are the means around their 10% and 90% points. Its count includes its share of the bonds, so a formally empty shell has one too.", "What a shell has below the lowest energy that is counted, as in the 2s bands of N, O and F, is left out, so its count can be short.", "Energies are from the Fermi level, and states are counted down to −12 eV. A shell may have gaps between its marks, so its centre is a mean and needn't be a level. Weight in a distant band can pull a mark far out, and the centre too.", "Densities of states are of both spins, and are converged to about 5%, except beside narrow peaks and in dips. Those at the Fermi level are averaged over about 0.1 eV, so beside a steep edge they take in its tail.", "The rest of the states lies in shells that aren't named, such as most elements' outer s, or in no orbital, as between the atoms. Most metals' empty p shells aren't projected on, so their neighbours' counts and shares take in part of that weight.", "The empty d shell of Sr is projected on for the shares, and not for the counts.", "The d shell of Sr is wide enough to take in part of the neighbours' states, so its weight at the Fermi level can be too high."], "structure": {"cell": {"a": 5.413, "c": 3.795}, "sites": [["Sr", "2e", 0, 0.5, 0.5], ["Rh", "1a", 0, 0, 0], ["Ag", "1c", 0.5, 0.5, 0], ["N", "1b", 0, 0, 0.5]], "relaxed_in": "r²SCAN", "starting_structure": "a calculated one from the Open Quantum Materials Database"}, "values": {"filled_shells": {"Rh 4d": {"electrons_per_atom": 8.1, "centre_eV": -2.67, "lower_mark_eV": -5.4, "upper_mark_eV": -1.3}, "Ag 4d": {"electrons_per_atom": 9.9, "centre_eV": -5.0, "lower_mark_eV": -5.2, "upper_mark_eV": -4.8}, "N 2p": {"electrons_per_atom": 4.3, "centre_eV": -4.27, "lower_mark_eV": -6.4, "upper_mark_eV": -1.4}}, "states_at_the_fermi_level_per_eV_per_atom": 0.4, "mean_states_per_eV_per_atom_in_ranges_from_the_fermi_level": {"−1.5 to 0 eV": 0.36, "−0.3 to 0 eV": 0.39, "0 to 0.3 eV": 0.41, "0 to 1.5 eV": 0.55}, "shares_at_the_fermi_level_percent": {"Sr 4d": 46, "Rh 4d": 22, "N 2p": 13, "Ag 4d": 1, "the rest": 18}, "states_at_the_fermi_level_per_eV_per_atom_of_its_element": {"Sr 4d": 0.46, "Rh 4d": 0.44, "Ag 4d": 0.018, "N 2p": 0.27}}, "ground_state": {"method": "r²SCAN", "program": "our DFT code", "energy_above_hull_meV_per_atom": 0, "magnetic_order": "none"}, "notes_on_the_results": {"notes": ["Within 1.5 eV of the Fermi level the density of states, per eV and atom and averaged over about 0.1 eV, is highest (0.93) at +1.35 eV. Within 1.5 eV of the Fermi level it is lowest (0.21) at −0.75 eV."]}, "run_times": {"this_property": ["Our DFT code, r²SCAN single point with density of states, 2 runs (5 atoms, 441 k-points, 2,448-point k-mesh for the density of states): 19 to 23 s each on 4 vCPUs (AMD EPYC).", "Of these, the runs added for the analysis of the shells (methods run: r²SCAN) used 92 vCPU-seconds.", "Of these, the runs added for the analysis of the Fermi level (methods run: r²SCAN) used 76 vCPU-seconds.", "A calculation may also rest on runs that weren't added for it."]}}